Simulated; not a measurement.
{"title": "A matched pair for the selective deposition of Si: SiH₄, with no inhibitor, on bare Si and on SiO₂", "precursor": "SiH₄ [silane]", "series": ["Selective deposition: SiH₄ [silane], with no inhibitor, on two surfaces. The first is each member in turn, and the second is amorphous SiO₂ with 4.1 OH per nm²", "Selective deposition: each precursor, with no inhibitor, on two surfaces. The first is bare Si(100), with buckled dimers (p(2×2)), and the second is amorphous SiO₂ with 4.1 OH per nm²", "Selective deposition: SiH₄ [silane], with no inhibitor, on two surfaces. The first is bare Si(100), with buckled dimers (p(2×2)), and the second is each member in turn"], "method": "Plane-wave PAW DFT, on periodic slabs. Learned potentials quenched any glass and proposed the poses and paths, and r²SCAN+rVV10 refined the lowest, so it gives the structures, bond lengths and charges. The other functionals' energies are single points on those structures, with hybrids only where the slab has a gap. A lower pose or path may exist, and only a few sorts of first reaction were searched.", "known_errors": "Such calculations failed our test of whether they predict a measured selectivity. A kinetic rule, which we fixed beforehand, turned their energies into a call of growth on one surface, on the other, or with no selectivity. It was right for 22 of 50 published cases (44%), where always saying “no selectivity” is right for 25. Of the 25 selective cases it got 6 and had 3 backwards, and it called 9 of the other 25 selective. Where all the functionals agreed it was right for 19 of 38. On 24 further cases it got 11, as does that same guess. This tests the slabs, the energies and that rule together, and says nothing of any one energy's accuracy. The simpler comparisons of rates that are given here weren't tested themselves, and neither they nor the methods' agreement should be read as a forecast of whether or where a film grows. Each surface is one small, ideal patch, which is taken to stay as it is. A rate is that of the most reactive site that was found, however scarce, so a face with few such sites can seem as reactive as one with many. Steps, grain boundaries, dirt, later reactions, the precursor's decomposition in the gas and the growth of nuclei are left out, so a ratio of first steps' rates isn't a film's selectivity. This method's transition states missed our check against measurements: r²SCAN+rVV10 put 18 of 19, mostly of small molecules on silicon and metals, lower against the gas than experiments do, and was off by 0.38 eV on average (76% of their mean size, or 3.7 decades in a rate at 250 °C), and rev-vdW-DF2 by 0.30 eV (59%). A second check judged r²SCAN+rVV10's mean errors by pass marks that we fixed beforehand. Its measurements are mostly of small molecules, and its desorptions mostly of weakly bound ones, near 200 K. The 55 free-energy barriers to desorption from metals were 22% off, mostly too high, which passes, but is no better than guessing one value for all (rev-vdW-DF2 was 30% off, mostly too low, and misses). Without Au and Ag r²SCAN+rVV10's error is 32%, which would miss. The 31 on bare oxides and graphite were 18% off, which passes (rev-vdW-DF2 was 29% off, and misses). The 20 prefactors of desorption were 1.5 decades off, mostly too high, which only just passes, but is no better than guessing one value for all. The 16 free-energy barriers to a first reaction on metals were 26% off, mostly too low, which misses (rev-vdW-DF2 was 26% off, mostly too low, and misses). The 14 free-energy barriers to a layer's decomposition on metals were 51% off, mostly too high, which misses, and is no better than guessing one value for all (rev-vdW-DF2 was 50% off, and misses). The worst was four times too high, in a perfect layer that left its fragments no free site, and 3 more layers gave no value. The 10 chances that a precursor reacts at a collision were 4.2 decades off, too high in 8, which misses, and is no better than guessing one value for all (rev-vdW-DF2 was 4.0 decades off, too high in 8, and misses). About half of those references are our estimates from the dose that saturates a face, whereas the calculation is for its best site. The 12 chances that H₂ or CH₄ reacts at a collision with a metal were 1.6 decades off, too high in 12, which passes (rev-vdW-DF2 was 1.0 decades off, too high in 10, and passes). The 43 full layers' densities were 27% off, which misses. On metals the outcome was right for 42 of 43 molecules that react on heating, and 18 of 27 that leave whole, which misses. Another 5 of its slowest cases hadn't ended. No rate was checked for a precursor of Mo, Ru or Hf, on a native oxide, or for any precursor on a layer. The SiO₂ slab isn't in its lowest form. The values here count from the slab as it was prepared, unless they say otherwise.", "definitions": "Energies are electronic ones, in eV, with no zero-point term. A binding energy, a top and a reaction energy count from the surface and the molecule apart, and are negative where they lie lower. A reaction's top is its highest saddle, or what stands in for one, and its products may lie higher still. Its barrier is that top above the whole molecule's bound state, as it's given. No barrier was searched between that state and the gas or a path's start, so the desorption barrier is taken as the binding's size. A reaction's values are those of the site where its path was followed, and its product may lie lower at another. A table of the fastest reaction's rates takes each method's own fastest at each temperature. A star marks what is bound to the surface, and ·H a molecule or ligand that has taken up a hydrogen.", "rates": {"about": "Rates are by transition-state theory, from each named method's energies on r²SCAN+rVV10's structures, with a value for each temperature. The spread is the range of the methods' logarithms. rev-vdW-DF2 and optB88-vdW are close kin, so their agreement shows little. Gases are ideal, with their translation, rigid rotation, symmetry number and spin. Calculated vibrations are r²SCAN+rVV10's harmonic ones, of the whole molecule and of the surface's light atoms that it engages. A small imaginary one counts as real, and any under 50 cm⁻¹ is raised to that. Estimated vibrations come from a rule of ours, which turns a gas's rigid motions into soft vibrations and is fitted to calculated ones, so their prefactors are only typical ones. On 919 calculated states, most of them outside that fit, it misses the free energy's thermal part by 12% on average (about 13-fold in a rate at 280 °C), and by far more with bulky ligands, so it's shifted to match a like calculated state where there is one. Every site is taken to cover 0.2 nm², to match the calculated one, to ignore its neighbours and to trap each molecule that strikes it while it's empty. Desorption follows from that by detailed balance. “At once” marks a constant over kT/h, about 10¹³ s⁻¹, where this theory fails and no spread is given. A reaction's rate is how fast an unreacted site is converted for good, if that were its only reaction. A product can fall back until its by-product leaves, or until a further step uses it up, which is assumed to take a second. Only the time that a site spends unreacted is counted, so a rate can exceed that step's. The rate includes the wait for a molecule, so it can't exceed the collisions, and methods that all reach that limit may still differ on the barrier. Tunnelling, other conformers and a weakly bound molecule's free gliding are left out, so the spread isn't the whole error. These are single steps on an ideal face, and not rates of growth.", "celsius": [400, 500, 600], "pressures_Pa": {"precursor": 10}}, "surfaces": {"bare Si": {"is": "bare Si(100), with buckled dimers (p(2×2))", "note": "The p(2×2) buckling stands in for the real face's closely related c(4×2).", "slab's_band_edges_from_the_vacuum_eV": {"r²SCAN+rVV10": {"highest_filled": -5.35, "lowest_empty": -4.9}, "HSE06-D3(BJ)": {"highest_filled": -5.51, "lowest_empty": -4.7}}}, "SiO₂": {"is": "amorphous SiO₂ with 4.1 OH per nm²", "note": "This is one patch of 1.5 nm² of one glass, whose sites differ from each other and from other patches'. It has strained small rings, and hollows about 5 Å deep.", "slab's_band_edges_from_the_vacuum_eV": {"r²SCAN+rVV10": {"highest_filled": -8.15, "lowest_empty": -1.93}, "HSE06-D3(BJ)": {"highest_filled": -9.09, "lowest_empty": -1.75}}}}, "precursor_on_the_clean_surfaces": {"bare Si": {"cell": "1.18 nm², 72 atoms before the gas, 2×2 k-points and 510 eV", "doubts": ["Scissions were searched for within a row of dimers. One across the trough between two rows is given only if a pose fell that way, and its top might be lower, as one molecule's was by 0.25 eV."], "whole_molecule": {"held_by": "one of its H, which bridges to the face's Si", "shortest_distances_Å": {"its H to the face's Si": 1.81}, "its_most_stretched_bond": "Si–H, by 6%", "binding_energy_eV": {"r²SCAN+rVV10": -0.43, "rev-vdW-DF2": -0.39, "optB88-vdW": -0.42, "HSE06-D3(BJ)": -0.57, "spread": "0.18 eV (42%)"}, "vibrations": "calculated", "desorption": {"log10_prefactor_per_second_at_500_C": 14.4, "log10_rate_constant_per_second": {"r²SCAN+rVV10": [12.2, 12.5, 12.7], "rev-vdW-DF2": [12.6, 12.8, 13.0], "optB88-vdW": [12.3, 12.6, 12.8], "HSE06-D3(BJ)": [11.2, 11.6, 11.9], "spread": [1.4, 1.2, 1.1]}}}, "fastest_reaction_by_r²SCAN+rVV10_at_500_C": {"equation": "SiH₄ → SiH₃* + H* (one of its paths)", "sort": "scission of its Si–H bond", "lengths_at_its_top_Å": {"Si–H, parting": 1.71, "Si–Si, forming": 2.8, "H–Si, forming": 1.61}, "barrier_eV": {"r²SCAN+rVV10": 0.25, "rev-vdW-DF2": 0.32, "optB88-vdW": 0.36, "HSE06-D3(BJ)": 0.32, "spread": "0.11 eV (44%)"}, "top_eV": {"r²SCAN+rVV10": -0.19, "rev-vdW-DF2": -0.06, "optB88-vdW": -0.06, "HSE06-D3(BJ)": -0.25, "spread": "0.19 eV (100%)"}, "reaction_energy_eV": {"r²SCAN+rVV10": -2.23, "rev-vdW-DF2": -1.99, "optB88-vdW": -2.07, "HSE06-D3(BJ)": -2.28, "spread": "0.29 eV (13%)"}, "vibrations": "calculated", "log10_prefactor_per_second_at_500_C": 12.2}, "log10_rate_of_the_fastest_reaction_per_site_per_second": {"r²SCAN+rVV10": [2.8, 2.6, 1.7], "rev-vdW-DF2": [1.9, 1.6, 0.4], "optB88-vdW": [1.9, 1.8, 0.8], "HSE06-D3(BJ)": [3.2, 3.0, 2.0], "spread": [1.3, 1.4, 1.6]}, "other_reactions": [{"equation": "SiH₄ → SiH₃* + H* (one of its paths)", "doubts": ["Some of these results are doubtful; see the notes after them."], "r²SCAN+rVV10": {"top_eV": 0.1, "reaction_energy_eV": -2.14}, "notes_on_the_results": {"doubts": ["Its reaction energy is that of a lower form of the product, to which no way was calculated."]}}]}, "SiO₂": {"cell": "1.45 nm², 101 atoms before the gas, 1×1 k-points and 540 eV", "whole_molecule": {"held_by": "no bond or hydrogen bond, going by distances", "shortest_distances_Å": {"its Si to the face's O": 3.23}, "bader_charge_of_the_bound_molecule_e": 0.01, "binding_energy_eV": {"r²SCAN+rVV10": -0.33, "rev-vdW-DF2": -0.31, "optB88-vdW": -0.44, "HSE06-D3(BJ)": -0.41, "ωB97M-V": -0.37, "spread": "0.13 eV (39%)"}, "vibrations": "calculated", "desorption": {"log10_prefactor_per_second_at_500_C": 13.7, "log10_rate_constant_per_second": {"r²SCAN+rVV10": [12.5, 12.7, 12.8], "rev-vdW-DF2": [12.6, 12.8, 12.9], "optB88-vdW": [11.7, 11.9, 12.1], "HSE06-D3(BJ)": [11.9, 12.1, 12.3], "ωB97M-V": [12.2, 12.4, 12.5], "spread": [0.9, 0.9, 0.8]}}}, "fastest_reaction_by_r²SCAN+rVV10_at_500_C": {"equation": "O–H* + SiH₄ → O–SiH₃* + H₂", "sort": "exchange of its H with the face's O–H", "lengths_at_its_top_Å": {"O–H, parting": 1.19, "Si–H, parting": 1.71, "H–H, forming": 1.03, "Si–O, forming": 1.83}, "barrier_eV": {"r²SCAN+rVV10": 1.5, "rev-vdW-DF2": 1.48, "optB88-vdW": 1.55, "HSE06-D3(BJ)": 1.64, "ωB97M-V": 1.82, "spread": "0.34 eV (23%)"}, "top_eV": {"r²SCAN+rVV10": 1.17, "rev-vdW-DF2": 1.17, "optB88-vdW": 1.12, "HSE06-D3(BJ)": 1.23, "ωB97M-V": 1.45, "spread": "0.33 eV (28%)"}, "desorption_barrier_of_the_by_product_eV": {"r²SCAN+rVV10": 0.03, "rev-vdW-DF2": 0.03, "optB88-vdW": 0.04, "HSE06-D3(BJ)": 0.05, "ωB97M-V": 0.03, "spread": "0.02 eV"}, "vibrations": "calculated", "log10_prefactor_per_second_at_500_C": 10.7}, "log10_rate_of_the_fastest_reaction_per_site_per_second": {"r²SCAN+rVV10": [-7.2, -6.1, -5.2], "rev-vdW-DF2": [-7.1, -6.1, -5.2], "optB88-vdW": [-6.7, -5.7, -4.9], "HSE06-D3(BJ)": [-7.6, -6.5, -5.6], "ωB97M-V": [-9.2, -7.9, -6.8], "spread": [2.5, 2.2, 1.9]}}}, "comparison": {"about": "These are calculated steps on ideal slabs, and no forecast of whether or where a film grows, even where the methods agree. A rule that we built on such steps called 22 of 50 published cases of selective deposition rightly (44%), where always saying “no selectivity” gets 25. What follows comes from the same states as the rates above. The precursor's uptake is how often an empty site gains it for at least a second. Where the bound molecule stays that long, every collision is assumed to count, less any that a calculated saddle before that state turns back. Otherwise it's the collisions times the chance of its likeliest reaction that leaves its central atom there. It has a range where a product can fall back or carry that atom off, or where the whole molecule, if it ignored its neighbours, would fill most sites but leaves within a second, as the further step that uses that state up takes a second or no time. Where r²SCAN+rVV10 has a by-product leave within that second, its calculated exit is the further step, and gives no range.", "log10_of_the_precursor's_uptake_on_bare Si_over_that_on_SiO₂": {"r²SCAN+rVV10": [9.9, 8.7, 7.0], "rev-vdW-DF2": [9.0, 7.6, "5.7 to 7.2"], "optB88-vdW": [8.6, 7.5, "5.7 to 6.8"], "HSE06-D3(BJ)": [10.8, 9.4, 7.6], "spread": [2.2, 1.9, 1.9]}, "at_500_C": "By r²SCAN+rVV10, on bare Si the precursor is taken up by reacting (SiH₄ → SiH₃* + H* (one of its paths)), at about 10^3 s⁻¹. On SiO₂ the precursor is taken up by reacting (O–H* + SiH₄ → O–SiH₃* + H₂), at about 10^-6 s⁻¹. Its calculated uptake is at least tenfold faster on bare Si by all 4 methods."}, "run_times": {"about": "Measured hours of all the calculations that this pair draws on, most of which other records share. A card is a GPU.", "programs": ["dft", "dft", "PET-MAD-S 1.6.0", "simple-dftd3 1.7"], "r²SCAN+rVV10": {"core_hours": 80.39}, "rev-vdW-DF2": {"core_hours": 3.93}, "optB88-vdW": {"core_hours": 4.66}, "HSE06-D3(BJ)": {"core_hours": 13.91}, "ωB97M-V": {"core_hours": 18.46, "card_hours": 0.01}, "searches, and other runs": {"core_hours": 34.09, "card_hours": 0.04}}}